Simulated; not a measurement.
{"formula": "Cs2RhU3O12", "space_group": "R-3m", "property": "Bader charges", "method": {"name": "r²SCAN, with Bader's analysis of the density", "program": "our DFT code", "known_error": "In our tests on over 100 crystals, our DFT code's and VASP's mean charges of an element differed by 0.01 e in the median, and by about 0.3 e at most, in perchlorates, where our DFT code's match a calculation with all the electrons."}, "notes": ["Sites are numbered by element in the order of the structure's list, and are given only where an element's atoms differ by 0.05 e or more.", "A Bader charge is not an oxidation state: in a salt it's usually smaller, and in an alloy it also counts how the atoms share the space.", "Our own script averages the atoms' charges, and gives any maximum of the density on a bond between two like atoms of a non-metal or metalloid to those atoms.", "The values leave out spin–orbit coupling.", "The remaining notes are on the crystal's structure and ground state.", "The magnetic orders were compared without spin–orbit coupling, which is strong on Rh, and can change which is lowest.", "r²SCAN can choose the wrong magnetic order, or give one to a crystal that really has none."], "caution": "The crystal's structure or ground state is in some doubt; see the notes after the results.", "structure": {"cell": {"a": 7.881, "c": 17.955}, "sites": [["Cs", "6c", 0, 0, 0.3717], ["Rh", "3a", 0, 0, 0], ["U", "9d", 0.5, 0, 0.5], ["O", "18h", 0.1192, 0.8808, 0.9386], ["O", "18h", 0.127, 0.873, 0.1949]], "relaxed_in": "r²SCAN", "starting_structure": "a calculated one from the Alexandria database"}, "values": {"mean_charges_e": {"Cs": 0.92, "Rh": 1.78, "U": 3.02, "O": -1.06}, "charges_of_unlike_sites_e": {"O1": -0.99, "O2": -1.12}, "mean_basin_volumes_Å3": {"Cs": 39.8, "Rh": 10.7, "U": 14.3, "O": 15.7}}, "ground_state": {"method": "r²SCAN", "program": "our DFT code", "energy_above_hull_meV_per_atom": 34, "magnetic_order": "antiferromagnetic"}, "notes_on_the_results": {"notes": ["The remaining notes are on the crystal's structure and ground state.", "A distortion to a lower symmetry shifts atoms by up to 0.04 Å, which is averaged out in the structure that is given.", "The ground state's band edges weren't searched for again with spin–orbit coupling, so its gap with that may be too wide.", "Without a U, the gap in r²SCAN of a compound with moments on an open d shell can be several times too narrow."]}, "run_times": {"this_property": ["Our DFT code, r²SCAN single point with Bader charges (36 atoms, 75 k-points, spin-polarised): 4.3 min on 16 vCPUs (Intel Xeon)."]}}